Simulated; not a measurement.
{"property": "core-level binding energies and their shifts (XPS)", "surface": "bare Mo(110)", "species": "TiCl4 (titanium tetrachloride), after a reaction on the surface. It is split into Cl2Ti (bonded to the surface's Mo) and 2 × Cl (bonded to the surface's Mo). Within the adsorbate 2 Ti–Cl bonds opened.", "structure_from": "r²SCAN+rVV10 in our DFT code relaxed it, after a search with a learned potential. That search was for the whole adsorbate and met this product on the way, so other products may lie lower, and the barrier to it wasn't calculated. In that functional it lies at -4.16 eV from the clean slab and the free adsorbate.", "series": ["Core levels of the products of the adsorption of compounds of Ti on bare Mo(110), changing the ligands", "Core levels of the products of the adsorption of the compounds MCl4 on bare Mo(110), changing the central atom M", "Core levels of the products of the adsorption of TiCl4 on the close-packed faces of bare metals, changing the metal", "Core levels of the products of the adsorption of TiCl4 on the metals, nitrides and oxides that meet in selective deposition, changing the surface"], "slab": "The slab was cut from the bulk crystal, with 4 atomic layers. The lowest 2 are held at the bulk's places. Here its cell has 64 Mo, Ti and 4 Cl in all, on 1.12 nm², which makes 0.89 of the added species per nm².", "definition": "A binding energy is the energy that takes one electron out of that atom's core shell, with the other electrons relaxed and the nuclei held, as in the main line of an X-ray photoelectron spectrum (XPS). It counts from the Fermi level. For a shift from a gas, the clean face's work function is added. A shift is this line less the other, so that a positive one is a higher binding energy. Its initial-state part is the change in the depth of the shell's Kohn–Sham level without a hole, and its final-state part is the rest, which is negative where the hole is better screened. Satellites, multiplets and vibrations are left out.", "method": "Plane-wave PAW DFT in VASP 6.6.1, in r²SCAN, RPBE and PBEsol, all on that one structure, with a cutoff of 450 eV, real-space projectors, Gaussian smearing of 0.15 eV, a Γ-centred 3×3 mesh, and the Coulomb kernel cut off across the vacuum. The PAW files are Mo_sv, Ti_sv and Cl_GW. Each energy is the difference of two self-consistent total energies, with and without the hole (ΔSCF). The hole is spherical and has no spin, and the rest of the core is frozen. The runs have no spin. The electron goes to the Fermi level. Our own classical correction, for a charge and its mirror image with the calculated dipole, takes out the repulsion of the hole's periodic images. Charges are Bader's, from critic2, and count the hole's own. They're only a rough guide to a shift, since a hole makes its atom's basin swell, and the border between two atoms of one element moves easily. So a species' gain of Bader electrons overstates what the hole draws from the slab, most of all where its atom is bonded to the surface. A bond here is a distance within about 0.4 Å of the sum of two covalent radii.", "scale": "The calculation gives only differences, so each functional is made to match one measured line of each element, which no shift depends on: Ti 2p3/2 at 453.8 eV from the Fermi level in titanium (as given by the X-Ray Data Booklet); Cl 2p3/2 at 207.39 eV in HCl gas (as given by Beach, 1985); Mo 3d5/2 at 227.9 eV from the Fermi level in molybdenum (as given by the X-Ray Data Booklet).", "known_errors": "Our lab check was on faces of metals, clean and with atoms or small molecules. r²SCAN missed 19 measured shifts of the substrate's own top atoms by 0.07 eV on average, or 20% of their mean size (RPBE by 0.06 eV and PBEsol by 0.06 eV), and by 0.1 at most, and had the right sign in 15 of the 15 of 0.2 eV or more. It missed 34 binding energies by 0.20 eV on average, or 0.05% (RPBE by 0.26 eV and PBEsol by 0.27 eV), and by 0.7 at most. In a change of those from one species or surface to another it missed by 0.29 eV, or 23% of the changes' mean size. That met our own marks. It had no case like this one, with such a species on this sort of substrate, so these values' errors may be larger. A transition metal's own line in a compound is less sure: r²SCAN missed 6 measured shifts of Ti, Cr, Fe and Co between gases by 0.45 eV on average, or 18% (HSE06 by 0.30 eV). The scale of Ti is set in a metallic crystal, and carries over to other materials less well. On such scales r²SCAN's binding energies of gases were off from measurements by -0.1 to +0.1 eV for Sn, -1.2 to -0.3 eV for Ti, -1.1 to -0.3 eV for Cr, +0.3 to +0.4 eV for Fe and +0.2 to +0.9 eV for Co (at most 0.3%), and no other element was tested. A distance between such a line and another element's has that error too, and shifts between like compounds should be surer. On the molecules by which we chose the PAW files, r²SCAN's shifts differed on average from those of all-electron PySCF, whose whole core relaxes, by 0.09 eV for Ti (3%; 3 molecules; 0.10 eV in the final-state part alone), 0.09 eV for Cl (3%; 7 molecules; 0.03 eV in the final-state part alone) and 0.17 eV for Mo (3%; 4 molecules; 0.04 eV in the final-state part alone). In tests on Al, Cu or Ru, a line moved by 0.02 eV on average and 0.07 at most with the holes twice as far apart, at the same coverage (6 holes, in PBEsol); by 0.01 eV on average and 0.02 at most with a finer k-mesh (6 holes, in PBEsol); by 0.04 eV on average and 0.14 at most with a cutoff of 600 eV and exact projectors (6 holes, in r²SCAN). At the top of a tall species the holes' distance moved one by 0.11 eV. No thicker slab of a metal was tested. No shift of a surface species from a free molecule was checked against measurements, and such a one also has the error of the face's vacuum level. The lines are for this coverage, and include the field of the species in the other cells. In three PBEsol tests outside metals, a quarter of the coverage moved a line by 0.14 to 0.37 eV, or 14 to 27% of the species' change to the vacuum level. A line also depends on its structure: bonds 0.02 Å shorter moved one molecule's Hf 4f by 0.22 eV.", "substrate": {"about": "Its own lines are of a hole in a supercell of 64 atoms of the bulk crystal, at the slab's calculated lattice. The scales' crystals have lattices of their own, so even a pure metal's line can differ a little from the one that sets its scale.", "binding_energy_eV": {"Mo 3d5/2": {"r²SCAN": 227.9, "RPBE": 227.9, "PBEsol": 227.9}}, "clean_face's_work_function_eV": {"r²SCAN": 4.63, "RPBE": 4.45, "PBEsol": 4.74}, "work_function_with_the_species_in_r²SCAN_eV": 4.31}, "lines": [{"line": "Ti 2p3/2", "atom": "Ti1", "which_is": "Ti in Cl2Ti, bonded to 2 Cl, and to 4 Mo of the surface", "atoms_like_it_with_itself": 1, "bond_lengths_ang": {"Cl": [2.34, 2.34], "surface Mo": [2.6, 2.6, 2.87, 3.01]}, "height_over_the_clean_face's_outermost_heavy_atom_ang": 2.1, "doubt": "So cases with and without spin compare poorly.", "binding_energy_eV": {"RPBE": 454.15, "PBEsol": 454.15}, "shifts": [{"from": "free TiCl4's Ti bonded to 4 Cl", "eV": {"RPBE": -6.0, "PBEsol": -5.66}, "initial-state_part_in_r²SCAN_eV": -2.47, "final-state_part_in_r²SCAN_eV": -3.68}], "in_r²SCAN": {"bader_charge_without_and_with_the_hole_e": [1.3, 0.92], "species'_gain_of_bader_electrons_with_the_hole": 1.3, "correction_for_the_hole's_images_already_included_eV": 0.0}}, {"line": "Cl 2p3/2", "atom": "Cl2", "which_is": "Cl, bonded to 3 Mo of the surface", "atoms_like_it_with_itself": 2, "bond_lengths_ang": {"surface Mo": [2.51, 2.57, 2.58]}, "height_over_the_clean_face's_outermost_heavy_atom_ang": 1.9, "binding_energy_eV": {"r²SCAN": 199.48, "RPBE": 199.49, "PBEsol": 199.52}, "shifts": [{"from": "free TiCl4's Cl bonded to Ti", "eV": {"r²SCAN": -1.91, "RPBE": -1.98, "PBEsol": -1.77}, "initial-state_part_in_r²SCAN_eV": 0.82, "final-state_part_in_r²SCAN_eV": -2.73}], "in_r²SCAN": {"bader_charge_without_and_with_the_hole_e": [-0.67, -0.14], "species'_gain_of_bader_electrons_with_the_hole": 0.55, "correction_for_the_hole's_images_already_included_eV": 0.0}}, {"line": "Cl 2p3/2", "atom": "Cl3", "which_is": "Cl in Cl2Ti, bonded to Ti, and to Mo of the surface", "atoms_like_it_with_itself": 2, "bond_lengths_ang": {"Ti": [2.34], "surface Mo": [2.58]}, "height_over_the_clean_face's_outermost_heavy_atom_ang": 2.7, "binding_energy_eV": {"r²SCAN": 198.99, "RPBE": 199.0, "PBEsol": 199.0}, "shifts": [{"from": "free TiCl4's Cl bonded to Ti", "eV": {"r²SCAN": -2.4, "RPBE": -2.47, "PBEsol": -2.29}, "initial-state_part_in_r²SCAN_eV": -0.05, "final-state_part_in_r²SCAN_eV": -2.35}], "in_r²SCAN": {"bader_charge_without_and_with_the_hole_e": [-0.68, -0.09], "species'_gain_of_bader_electrons_with_the_hole": 0.62, "correction_for_the_hole's_images_already_included_eV": -0.02}}, {"line": "Mo 3d5/2", "atom": "Mo4", "which_is": "surface Mo bonded to 10 Mo, and to Cl and Ti of the species", "atoms_like_it_with_itself": 4, "bond_lengths_ang": {"Mo": "2.68 to 3.16", "species Cl": [2.59], "species Ti": [2.6]}, "height_over_the_clean_face's_outermost_heavy_atom_ang": 0.0, "binding_energy_eV": {"r²SCAN": 227.65, "RPBE": 227.65, "PBEsol": 227.65}, "shifts": [{"from": "the substrate's own line", "eV": {"r²SCAN": -0.25, "RPBE": -0.25, "PBEsol": -0.25}, "initial-state_part_in_r²SCAN_eV": -0.19, "final-state_part_in_r²SCAN_eV": -0.06}], "in_r²SCAN": {"bader_charge_without_and_with_the_hole_e": [0.0, -0.44], "range_of_the_like_atoms'_initial-state_shifts_from_this_one_eV": [0.0, 0.3], "correction_for_the_hole's_images_already_included_eV": 0.0}}, {"line": "Mo 3d5/2", "atom": "Mo5", "which_is": "surface Mo bonded to 10 Mo, and to Cl of the species", "atoms_like_it_with_itself": 4, "bond_lengths_ang": {"Mo": "2.66 to 3.16", "species Cl": [2.51]}, "height_over_the_clean_face's_outermost_heavy_atom_ang": 0.0, "binding_energy_eV": {"r²SCAN": 227.73, "RPBE": 227.72, "PBEsol": 227.73}, "shifts": [{"from": "the substrate's own line", "eV": {"r²SCAN": -0.17, "RPBE": -0.18, "PBEsol": -0.17}, "initial-state_part_in_r²SCAN_eV": -0.06, "final-state_part_in_r²SCAN_eV": -0.11}], "in_r²SCAN": {"bader_charge_without_and_with_the_hole_e": [0.13, -0.3], "range_of_the_like_atoms'_initial-state_shifts_from_this_one_eV": [0.0, 0.06], "correction_for_the_hole's_images_already_included_eV": 0.0}}], "agreement_of_the_functionals": {"shifts_whose_sign_they_agree_on": 5, "shifts_whose_sign_they_disagree_on": 0, "their_mean_span": "0.18 eV, or 8% of the shifts' mean size"}, "clean_face's_top_atoms'_binding_energies_in_r²SCAN_eV": ["Mo bonded to 10 Mo, 0.0 Å deep: 227.71", "Mo bonded to 14 Mo, 2.1 Å deep: 228.03"], "structure": {"about": "In Å, with z along the outward normal. The atoms with lines are numbered, and the rest of the species and the slab's nearest atoms follow.", "cell_ang": [[10.891, 0.0, 0.0], [-3.63, 10.268, 0.0], [0.0, 0.0, 20.0]], "atoms": ["Ti1 0.00 0.00 0.00", "Cl2 1.24 3.00 -0.14", "Cl3 1.83 -1.30 0.66", "Mo4 -0.93 -1.27 -2.06", "Mo5 -3.74 -1.22 -2.05", "Cl -2.42 -2.17 -0.14", "Cl -1.85 1.31 0.59", "Mo -0.10 3.93 -2.05", "Mo -2.73 -3.83 -2.08", "Mo -1.85 1.31 -1.98", "Mo 2.71 3.85 -2.08", "Mo 1.75 -1.23 -1.92", "Mo 0.89 1.30 -2.06", "Mo -4.58 -2.54 -4.20", "Mo -6.40 -1.27 -2.09", "Mo -2.76 0.02 -4.21", "Mo -4.57 1.32 -2.09", "Mo -1.88 -2.56 -4.23", "Mo -0.03 0.02 -4.26", "Mo 0.04 -3.88 -2.09", "Mo -5.49 0.03 -4.22", "Mo 0.86 -2.53 -4.21", "Mo -5.50 -3.81 -2.11", "Mo -7.22 1.26 -2.09"]}, "run_times": ["the ground state of a slab in VASP, in PBEsol and then RPBE and then r²SCAN (69 atoms): 3,365 s on 16 vCPUs (AMD EPYC).", "a core hole of a slab in VASP, in PBEsol and then RPBE and then r²SCAN, 5 runs (69 atoms): 1,762 to 3,179 s each on 16 vCPUs (AMD EPYC, Intel Xeon)."]}